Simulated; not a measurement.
{"formula": "Sr4Nb2O9", "space_group": "P1", "property": "orbital make-up of the electronic states", "method": {"name": "r²SCAN, with Löwdin's projections of the states", "program": "our DFT code", "known_error": "In our tests on 61 crystals, our DFT code and VASP agreed within 0.05 eV on a centre and 1 point on a share nine times in ten, but another choice of orbitals often changes a share by 10 to 60% of itself, and typically moves a centre by 0.1 eV, or by 0.3 for an early metal's d and 0.7 for a metal's p."}, "notes": ["Our DFT code projects the states on free atoms' orbitals, made orthogonal by Löwdin's method, and our own script averages over energy, so counts and shares are approximate.", "A shell's centre is the mean energy of the middle 80% of its filled states, over all its element's atoms, and its marks are the means around their 10% and 90% points. Its count includes its share of the bonds, so a formally empty shell has one too.", "What a shell has below the lowest energy that is counted, as in the 2s bands of N, O and F, is left out, so its count can be short.", "Energies are from the valence-band top, and states are counted down to −12 eV. A shell may have gaps between its marks, so its centre is a mean and needn't be a level. Weight in a distant band can pull a mark far out, and the centre too.", "The shares of the highest filled and the lowest empty state are means over any states that are degenerate with them. Those within 0.3 eV can differ, since a flatter band nearby can outweigh that state.", "The rest of the states lies in shells that aren't named, such as most elements' outer s, or in no orbital, as between the atoms. At the lowest empty state it is so large that the named shells are a poor description. Most metals' empty p shells aren't projected on, so their neighbours' counts and shares take in part of that weight.", "The empty d shell of Sr is projected on for the shares, and not for the counts.", "The d shell of Sr is wide enough to take in part of the neighbours' states, so its weight in the filled states can be too high.", "The remaining notes are on the crystal's structure and ground state.", "In a wide-gap oxide of Ti, V, Nb, Ta, Mo or W, the gap in r²SCAN is typically 0 to 15% below the measured edge of absorption, by our tests."], "caution": "The crystal's structure or ground state is in some doubt; see the notes after the results.", "structure": {"cell": {"a": 5.977, "b": 6.058, "c": 15.196, "alpha": 94.51, "beta": 93.47, "gamma": 117.42}, "sites": [["Sr", "1a", 0, 0, 0], ["Sr", "1a", -0.0051, 0.0394, 0.5217], ["Sr", "1a", 0.2112, 0.5609, 0.7383], ["Sr", "1a", 0.3313, 0.6121, 0.1759], ["Sr", "1a", 0.6115, 0.3361, 0.8935], ["Sr", "1a", 0.6446, 0.2631, 0.1214], ["Sr", "1a", 0.7285, 0.3522, 0.371], ["Sr", "1a", 0.8878, 0.9057, 0.7697], ["Nb", "1a", 0.0441, -0.0316, 0.2615], ["Nb", "1a", 0.2585, 0.5906, 0.9561], ["Nb", "1a", 0.3401, 0.711, 0.4508], ["Nb", "1a", 0.5269, 0.1444, 0.6616], ["O", "1a", -0.0167, 0.1461, 0.1767], ["O", "1a", -0.0676, 0.3776, 0.011], ["O", "1a", -0.0006, 0.1155, 0.3638], ["O", "1a", 0.0607, 0.6934, 0.8742], ["O", "1a", 0.0921, 0.4877, 0.5076], ["O", "1a", 0.1665, 0.6853, 0.3416], ["O", "1a", 0.1566, 0.2788, 0.8658], ["O", "1a", 0.176, 0.9099, 0.6453], ["O", "1a", 0.3897, 0.0661, 0.2485], ["O", "1a", 0.3318, 0.858, 0.0517], ["O", "1a", 0.47, 0.0434, 0.5088], ["O", "1a", 0.4084, 0.4232, 0.0374], ["O", "1a", 0.5412, 0.0208, 0.7686], ["O", "1a", 0.5601, 0.4585, 0.6984], ["O", "1a", 0.5762, 0.7403, 0.9034], ["O", "1a", 0.6138, 0.6477, 0.447], ["O", "1a", 0.7682, 0.6444, 0.2291], ["O", "1a", 0.8542, 0.1709, 0.6493]], "relaxed_in": "r²SCAN", "starting_structure": "a calculated one from the Materials Project"}, "values": {"filled_shells": {"Nb 4d": {"electrons_per_atom": 2.6, "centre_eV": -3.71, "lower_mark_eV": -4.5, "upper_mark_eV": -2.7}, "O 2p": {"electrons_per_atom": 5.0, "centre_eV": -2.29, "lower_mark_eV": -4.0, "upper_mark_eV": -0.7}}, "shares_within_0.3_eV_of_the_valence_band_top_percent": {"O 2p": 92, "Sr 4d": 5, "the rest": 2}, "shares_within_0.3_eV_of_the_conduction_band_bottom_percent": {"Nb 4d": 59, "O 2p": 19, "Sr 4d": 12, "the rest": 10}, "shares_of_the_highest_filled_state_percent": {"O 2p": 95, "Sr 4d": 3, "the rest": 2}, "shares_of_the_lowest_empty_state_percent": {"Nb 4d": 16, "Sr 4d": 7, "O 2p": 6, "the rest": 71}}, "ground_state": {"method": "r²SCAN", "program": "our DFT code", "energy_above_hull_meV_per_atom": 87, "magnetic_order": "none"}, "notes_on_the_results": {"notes": ["The remaining notes are on the crystal's structure and ground state.", "The crystal's relaxation moved far from the starting structure.", "The crystal lies 87 meV per atom above another structure of this formula, one from the Materials Project in space group P6_3/m."]}, "run_times": {"this_property": ["Our DFT code, r²SCAN single point with density of states, 2 runs (30 atoms, 75 k-points, 484-point k-mesh for the density of states): 4.2 to 4.9 min each on 16 vCPUs (AMD EPYC).", "Of these, the runs added for the analysis of the shells (methods run: r²SCAN) used 78 vCPU-minutes.", "Of these, the runs added for the analysis of the band edges (methods run: r²SCAN) used 68 vCPU-minutes.", "A calculation may also rest on runs that weren't added for it."]}}